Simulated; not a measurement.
{"formula": "Y4ZrZn5", "space_group": "P4/mmm", "property": "orbital make-up of the electronic states", "method": {"name": "r²SCAN, with Löwdin's projections of the states", "program": "our DFT code", "known_error": "In our tests on 61 crystals, our DFT code and VASP agreed within 0.05 eV on a centre and 1 point on a share nine times in ten, but another choice of orbitals often changes a share by 10 to 60% of itself, and typically moves a centre by 0.1 eV, or by 0.3 for an early metal's d and 0.7 for a metal's p."}, "notes": ["Our DFT code projects the states on free atoms' orbitals, made orthogonal by Löwdin's method, and our own script averages over energy, so counts and shares are approximate.", "A shell's centre is the mean energy of the middle 80% of its filled states, over all its element's atoms, and its marks are the means around their 10% and 90% points. Its count includes its share of the bonds, so a formally empty shell has one too.", "In our tests against measurement (in arXiv:1505.05245 and arXiv:2007.11150), r²SCAN put the d states of Zn and Cd 1.6 to 3.2 eV too high.", "Energies are from the Fermi level, and states are counted down to −17 eV. A shell may have gaps between its marks, so its centre is a mean and needn't be a level. Weight in a distant band can pull a mark far out, and the centre too.", "Densities of states are of both spins, and are converged to about 5%, except beside narrow peaks and in dips. Those at the Fermi level are averaged over about 0.1 eV, so beside a steep edge they take in its tail.", "The rest of the states lies in shells that aren't named, such as most elements' outer s, or in no orbital, as between the atoms. Most metals' empty p shells aren't projected on, so their neighbours' counts and shares take in part of that weight.", "The d shell of Y is wide enough to take in part of the neighbours' states, so its weight in the filled states and at the Fermi level can be too high."], "caution": "The crystal's structure or ground state is in some doubt; see the notes after the results.", "structure": {"cell": {"a": 3.524, "c": 17.492}, "sites": [["Y", "2g", 0, 0, 0.1904], ["Y", "2g", 0, 0, 0.3966], ["Zr", "1a", 0, 0, 0], ["Zn", "1d", 0.5, 0.5, 0.5], ["Zn", "2h", 0.5, 0.5, 0.0854], ["Zn", "2h", 0.5, 0.5, 0.2935]], "relaxed_in": "r²SCAN", "starting_structure": "a calculated one from the Alexandria database"}, "values": {"filled_shells": {"Y 4d": {"electrons_per_atom": 2.5, "centre_eV": -1.75, "lower_mark_eV": -4.7, "upper_mark_eV": -0.2}, "Zr 4d": {"electrons_per_atom": 3.5, "centre_eV": -1.6, "lower_mark_eV": -4.7, "upper_mark_eV": -0.3}, "Zn 3d": {"electrons_per_atom": 9.9, "centre_eV": -7.2, "lower_mark_eV": -7.3, "upper_mark_eV": -7.1}}, "states_at_the_fermi_level_per_eV_per_atom": 0.76, "mean_states_per_eV_per_atom_in_ranges_from_the_fermi_level": {"−1.5 to 0 eV": 0.71, "−0.3 to 0 eV": 0.75, "0 to 0.3 eV": 0.76, "0 to 1.5 eV": 0.68}, "shares_at_the_fermi_level_percent": {"Y 4d": 68, "Zr 4d": 9, "Zn 3d": 1, "the rest": 22}, "states_at_the_fermi_level_per_eV_per_atom_of_its_element": {"Y 4d": 1.28, "Zr 4d": 0.71, "Zn 3d": 0.018}}, "ground_state": {"method": "r²SCAN", "program": "our DFT code", "energy_above_hull_meV_per_atom": 17, "magnetic_order": "antiferromagnetic"}, "notes_on_the_results": {"notes": ["Within 1.5 eV of the Fermi level the density of states, per eV and atom and averaged over about 0.1 eV, is highest (1.08) at +1.40 eV. Within 1.5 eV of the Fermi level it is lowest (0.42) at +0.85 eV.", "The remaining notes are on the crystal's structure and ground state.", "DFT often gives a metal weak moments that the real one lacks, so this one's may not be real."]}, "run_times": {"this_property": ["Our DFT code, r²SCAN single point with density of states (20 atoms, 147 k-points, 676-point k-mesh for the density of states, spin-polarised): 65 s on 16 vCPUs (AMD EPYC)."]}}